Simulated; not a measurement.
{"formula": "AgCu2AsS4", "space_group": "I-42m", "property": "point defect", "of": {"defect": "Ag on Cu's site"}, "method": {"name": "HSE06 supercell at one k-point, with the atoms held where r²SCAN left them after a search in PBEsol, and corrected for its size", "program": "VASP 6.6.1, with our DFT code for the band gap and the permittivities, and pydefect 0.10.1 for the correction", "known_error": "This sort of defect wasn't checked systematically, but donors' levels deeper than 0.1 eV were 0.3 eV from measured ones on average, and anion vacancies' 0.5 eV."}, "notes": ["Charges from +2 to −2 were calculated, in a supercell of 48 atoms whose images lie 10.1 Å apart. There, at one mean-value k-point, away from Γ, VASP relaxed 13 defect structures with PBEsol, and then, with r²SCAN, the best at each charge that the defect held. A relaxation stops, often at its first step in the second functional, once it is predicted to gain under 4 meV more in the first or 8 meV in the second, and that gain is counted. One that runs out of steps may have up to 50 meV left. The size correction (after Kumagai and Oba) uses a static permittivity of 12.1 to 13.4 by axis, from our DFT code's perturbation theory with r²SCAN. That functional gives this crystal a direct gap of only 0.41 eV, so the permittivity is a rough one, from a coarse k-mesh that avoids the points of high symmetry.", "VASP then ran HSE06 on one of the defect's structures and on the perfect cell, with the atoms held. Those are the states that were stable in r²SCAN or might become so, with any other spin that lay lowest in PBEsol but that neither of the two could hold, and the hybrid hasn't tested any other charge. The valence-band top is the perfect cell's highest level, moved by r²SCAN's step from its k-point to the true top, and the gap of 1.2 eV is HSE06's by our DFT code.", "Where Ag has a partly filled d or f shell, its levels are less sure, since its structures and spins come from semilocal functionals, and a hybrid too can misplace such a shell.", "An electron that might trap itself beside it wasn't sought. Only the nearest neighbours are listed, so longer bonds may be left out.", "The remaining notes are on the crystal's structure and ground state.", "r²SCAN puts Cu's and Ag's filled d levels too high, so such a compound's gap is typically 0.6 to 1.1 eV too narrow, and can close."], "values": {"host_band_gap_eV": 1.2, "stable_charges": [0], "transition_levels": []}, "structure": {"cell": {"a": 5.53, "c": 10.172}, "sites": [["Ag", "2a", 0, 0, 0], ["Cu", "4d", 0, 0.5, 0.25], ["As", "2b", 0, 0, 0.5], ["S", "8i", 0.2265, 0.2265, 0.3661]], "relaxed_in": "r²SCAN", "starting_structure": "a calculated one from the Alexandria database"}, "ground_state": {"method": "r²SCAN", "program": "our DFT code", "energy_above_hull_meV_per_atom": 21, "magnetic_order": "none"}, "notes_on_the_results": {"notes": ["The defect is neutral at every Fermi level, with no level found in the gap. No positive state was found to be stable in the gap. No negative state was found to be stable in the gap.", "Counting from the valence-band top, the study from r²SCAN's energies, in the same gap, has no level in the gap.", "At a charge of 0, it has 4 S at 2.51 Å, where Cu had 4 S at 2.29 Å."]}, "run_times": {"this_property": ["Our DFT code, r²SCAN single point (8 atoms, 75 k-points): 4 s on 4 vCPUs (AMD EPYC 9R45).", "Our DFT code, HSE06 single point with band energies (8 atoms, 5×5×5 k-mesh, bands at 1 k-point): 59 s on 16 vCPUs (AMD EPYC).", "Our DFT code, r²SCAN single point with band energies (8 atoms, 147 k-points, bands at 4 k-points): 10 s on 4 vCPUs (AMD EPYC).", "Our DFT code, r²SCAN DFPT permittivity and Born charges with their ground state (8 atoms, 75 k-points): 13 min on 4 vCPUs (Intel Xeon Platinum 8488C).", "Our DFT code, r²SCAN DFPT Γ-point phonons with their ground state (8 atoms, 75 k-points): 22 min on 4 vCPUs (Intel Xeon 6975P-C).", "pydefect, finite-size charge corrections, 11 runs: 2 to 4 s each on 4 vCPUs, summing to 24 s.", "Its runs, timed or not, include those on the perfect crystal, and the semilocal search for the defect's structures."]}}